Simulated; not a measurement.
{"formula": "H3TeSBr3", "space_group": "P1", "property": "Bader charges", "method": {"name": "r²SCAN+rVV10, with Bader's analysis of the density", "program": "our DFT code", "known_error": "In our tests on over 100 crystals, our DFT code's and VASP's mean charges of an element differed by 0.01 e in the median, and by about 0.3 e at most, in perchlorates, where our DFT code's match a calculation with all the electrons."}, "notes": ["Sites are numbered by element in the order of the structure's list, and are given only where an element's atoms differ by 0.05 e or more.", "A Bader charge is not an oxidation state: in a salt it's usually smaller, and in an alloy it also counts how the atoms share the space.", "Our own script averages the atoms' charges, and gives any maximum of the density on a bond between two like atoms of a non-metal or metalloid to those atoms.", "The values leave out spin–orbit coupling.", "The remaining notes are on the crystal's structure and ground state.", "The gap in r²SCAN+rVV10 is typically 20 to 30% too narrow, by our tests."], "caution": "The crystal's structure or ground state is in some doubt; see the notes after the results.", "structure": {"cell": {"a": 6.334, "b": 9.302, "c": 13.277, "alpha": 107.1, "beta": 84.29, "gamma": 87.78}, "sites": [["H", "1a", 0, 0, 0], ["H", "1a", 0.1367, 0.5483, 0.4877], ["H", "1a", 0.2354, 0.1192, 0.4415], ["H", "1a", 0.2712, 0.7325, 0.4556], ["H", "1a", 0.32, 0.1042, 0.2873], ["H", "1a", 0.4451, 0.5333, 0.4381], ["H", "1a", 0.3054, 0.5151, -0.0954], ["H", "1a", 0.518, 0.6648, -0.0892], ["H", "1a", 0.5977, 0.4678, -0.0621], ["H", "1a", 0.755, -0.0144, 0.916], ["H", "1a", 1.0049, 0.1211, 0.3508], ["H", "1a", 1.0589, 0.9027, 0.8409], ["Te", "1a", 0.6062, 0.9554, 0.1759], ["Te", "1a", 0.8957, 0.5489, 0.6389], ["Te", "1a", 0.8748, 0.0552, 0.6541], ["Te", "1a", 0.864, 0.4716, 0.1053], ["S", "1a", 0.181, 0.2039, 0.3735], ["S", "1a", 0.2651, 0.577, 0.403], ["S", "1a", 0.5122, 0.5117, 0.8602], ["S", "1a", 0.9569, 0.0383, 0.9128], ["Br", "1a", -0.0161, 0.649, -0.0113], ["Br", "1a", 0.2323, 0.3271, 0.0645], ["Br", "1a", 0.276, -0.0312, 0.5271], ["Br", "1a", 0.4459, 0.9196, -0.0195], ["Br", "1a", 0.4557, 0.6911, 0.1668], ["Br", "1a", 0.5179, 0.1331, 0.7841], ["Br", "1a", 0.7181, 0.2718, 0.2239], ["Br", "1a", 0.7596, 0.7595, 0.5501], ["Br", "1a", 0.768, 0.9513, 0.3516], ["Br", "1a", 0.6109, 0.3699, 0.542], ["Br", "1a", 1.0305, 0.3236, 0.7334], ["Br", "1a", 1.2234, 0.7172, 0.7276]], "relaxed_in": "r²SCAN+rVV10", "starting_structure": "a calculated one from the Alexandria database"}, "values": {"mean_charges_e": {"H": 0.16, "Te": 0.73, "S": 0.13, "Br": -0.45}, "charges_of_unlike_sites_e": {"H1": 0.08, "H2": 0.15, "H3": 0.21, "H4": 0.22, "H5": 0.15, "H6": 0.14, "H7": 0.16, "H8": 0.17, "H9": 0.11, "H10": 0.18, "H11": 0.18, "H12": 0.22, "Te1": 0.76, "Te2": 0.72, "Te3": 0.77, "Te4": 0.7, "S1": -0.01, "S2": 0.12, "S3": 0.23, "S4": 0.16, "Br1": -0.46, "Br2": -0.41, "Br3": -0.47, "Br4": -0.51, "Br5": -0.4, "Br6": -0.46, "Br7": -0.52, "Br8": -0.39, "Br9": -0.44, "Br10": -0.48, "Br11": -0.38, "Br12": -0.49}, "mean_basin_volumes_Å3": {"H": 5.0, "Te": 31.8, "S": 25.2, "Br": 36.7}}, "ground_state": {"method": "r²SCAN+rVV10", "program": "our DFT code", "energy_above_hull_meV_per_atom": 57, "magnetic_order": "none"}, "notes_on_the_results": {"notes": ["The remaining notes are on the crystal's structure and ground state.", "The crystal's relaxation moved far from the starting structure."]}, "run_times": {"this_property": ["Our DFT code, r²SCAN+rVV10 single point with Bader charges (32 atoms, 60 k-points): 70 s on 16 vCPUs (Intel Xeon)."]}}